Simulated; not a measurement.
{"formula": "V5Ge3", "space_group": "I4/mcm", "property": "magnetic ordering temperature, exchange couplings and magnons", "method": {"name": "r²SCAN linear response, with a classical Monte Carlo", "program": "The DFT code and UppASD 6.0.2"}, "notes": ["The spins are turned slightly, with all the electrons free to relax, and the energy is mapped on E = −Σ J e·e over pairs of unit vectors, so a positive J favours parallel spins.", "The Curie–Weiss temperature is much rougher than an ordering temperature, and can have the wrong sign where couplings compete.", "A coupling's neighbours are the number of such pairs that an atom of its first site has, on average.", "An element's sites are numbered as they come in the structure.", "The remaining notes are on the crystal's structure and ground state.", "r²SCAN can give a metal moments that are too large, or that the real one lacks, and can choose the wrong order."], "caution": "Some of these results are doubtful; see the notes after them.", "structure": {"cell": {"a": 9.584, "c": 4.823}, "sites": [["V", "4b", 0, 0.5, 0.25], ["V", "16k", 0.0762, 0.228, 0], ["Ge", "4a", 0, 0, 0.25], ["Ge", "8h", 0.165, 0.665, 0]], "relaxed_in": "r²SCAN", "starting_structure": "a calculated one from the Materials Project"}, "values": {"neel_temperature_K": 415, "mean_field_temperature_K": 638, "curie_weiss_temperature_K": -933, "model_keeps_the_order": true, "magnon_bandwidth_meV": 499, "fastest_magnon_speed_km_per_s": 180, "slowest_magnon_speed_km_per_s": 150, "mean_spins_with_what_they_induce_μB": {"V2": 0.79}, "chief_couplings": [{"pair": "V2–V2", "distance_Å": 2.65, "neighbours": 1, "spins": "opposed", "J_meV": -48.9}, {"pair": "V2–V2", "distance_Å": 2.82, "neighbours": 2, "spins": "opposed", "J_meV": -44.6}, {"pair": "V2–V2", "distance_Å": 3.17, "neighbours": 2, "spins": "opposed", "J_meV": -12.5}, {"pair": "V2–V2", "distance_Å": 3.26, "neighbours": 2, "spins": "parallel", "J_meV": -18.8}, {"pair": "V2–V2", "distance_Å": 4.13, "neighbours": 2, "spins": "parallel", "J_meV": 5.3}, {"pair": "V2–V2", "distance_Å": 4.61, "neighbours": 1, "spins": "parallel", "J_meV": 8.1}, {"pair": "V2–V2", "distance_Å": 4.82, "neighbours": 2, "spins": "opposed", "J_meV": -9.2}, {"pair": "V2–V2", "distance_Å": 4.82, "neighbours": 2, "spins": "parallel", "J_meV": -1.6}]}, "ground_state": {"method": "r²SCAN", "program": "dft", "energy_above_hull_meV_per_atom": 0, "magnetic_order": "antiferromagnetic"}, "notes_on_the_results": {"notes": ["The state that began with all its spins parallel has lost its moments, and lies 20 meV per spin above this order in r²SCAN, which is far less than parallel spins do in the model. So its spins don't follow the model, and none of these values can be relied on.", "In this calculation it is a metal.", "All of one atom's couplings add up to: V2 +165 meV. In such a sum each counts as positive where it favours this order. The model fades them out between 12 and 24 Å, and each sum is of the faded ones, though the chief couplings are given whole. In the model, parallel spins lie 203 meV per spin above this order, with the structure held.", "In the model this order is stable against every small turn, so no spiral, canting or other order lies lower.", "Moments this small change their size as they turn, which the model leaves out, so the temperatures may be wrong by a factor of two or more. Couplings that oppose this order cancel 39% of those that favour it. The Monte Carlo's figure is sensitive to errors in that share.", "The magnons are from linear spin-wave theory without anisotropy. The higher magnons would be broadened by the electrons' spin flips. The model holds these small moments at a fixed size, so its magnons may be far off.", "The response is on a k-mesh of 648 points, with a smearing of 0.1 eV.", "A metal's distant couplings converge slowly. In our test on 142 metals of up to 16 atoms, by the force theorem, a k-mesh 1.5 times as fine, with the couplings faded out by 36 Å, changed the mean-field temperature by a median 1%. It changed those stiffnesses and magnon speeds that we would give as values by a median 3%, and one in ten by over 14%, and it reversed the order's stability against small turns in 9 of the metals.", "The remaining notes are on the crystal's structure and ground state.", "Learned potentials relaxed some other structures of this formula and put them higher, and DFT didn't calculate them, so one may still be lower."]}, "run_times": {"this_property": ["r²SCAN single point (16 atoms, 81 k-points, spin-polarised, light settings): 52 s on 4 vCPUs (AMD EPYC).", "r²SCAN single point with exchange couplings (16 atoms, 648 k-points, spin-polarised): 24 min on 16 vCPUs (Intel Xeon).", "UppASD, classical Heisenberg Monte Carlo temperature scan with the model's ground state and spin waves (8 spins and 8,336 couplings per cell, supercells of some thousands of spins): 9.1 min on 4 vCPUs (Intel Xeon).", "Together these used 7.1 vCPU-hours."]}}